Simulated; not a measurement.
{"formula": "Ru2TiSi", "space_group": "Fm-3m", "property": "relaxed structure and ground state", "method": {"name": "r²SCAN", "program": "VASP 6.6.1", "in_general": "The crystal is relaxed with density functional theory in VASP, a plane-wave PAW code, using r²SCAN, a meta-GGA functional, with spin. DFT starts from a learned potential's guess (PET-MAD or PET-OMat) where that lies near the starting structure, and from the starting structure too where the guess goes far. A few collinear magnetic orders are tried wherever a moment survives, and the relaxation keeps the starting symmetry unless such an order lowers it. All this is at 0 K, for perfectly ordered crystals, without zero-point energy, spin–orbit coupling, a Hubbard U or long-range dispersion forces. VASP gives the energies, forces and stresses, and our own optimiser moves the atoms and the cell, with the stress corrected for the finite cutoff."}, "structure": {"cell": {"a": 5.959}, "sites": [["Ru", "8c", 0.25, 0.25, 0.25], ["Ti", "4a", 0, 0, 0], ["Si", "4b", 0.5, 0.5, 0.5]], "relaxed_in": "r²SCAN", "starting_structure": "a calculated one from the Materials Cloud three-dimensional crystals database, as copied in the data set Massive Atomic Diversity", "before_relaxation": {"space_group": "Fm-3m", "cell": {"a": 5.933}, "sites": [["Ru", "8c", 0.25, 0.25, 0.25], ["Ti", "4a", 0, 0, 0], ["Si", "4b", 0.5, 0.5, 0.5]]}}, "values": {"volume_Å3_per_atom": 13.23, "density_g_per_cm3": 8.73, "formation_energy_eV_per_atom": -0.966, "cohesive_energy_eV_per_atom": 6.44, "band_gap_eV": 0.11, "least_direct_gap_eV": 0.7, "magnetic_order": "none"}, "notes_on_the_results": {"notes": ["Relaxed Ru₂TiSi: space group Fm-3m, 4 atoms in the primitive cell, 13.23 Å³ per atom, 8.73 g/cm³", "Neighbours: Ru has 4 Ti at 2.58 Å, 4 Si at 2.58 Å and 6 Ru at 2.98 Å. Ti has 8 Ru at 2.58 Å and 6 Si at 2.98 Å. Si has 8 Ru at 2.58 Å and 6 Ti at 2.98 Å.", "Formation energy: −0.966 eV per atom, from hcp Ru (space group P6_3/mmc), ω-Ti (space group P6/mmm, lower in r²SCAN than its usual form) and Si (space group Fd-3m).", "Cohesive energy: 6.44 eV per atom, from free atoms. The elements' own are Ru 6.29, Ti 4.67, Si 4.67. These all leave out spin–orbit coupling, which usually lowers a free atom's energy more than a bound one's, and so would probably lower the crystal's cohesive energy by up to about 0.11 eV per atom.", "Magnetism: no moments survive from a start with parallel spins.", "Band gap (r²SCAN): 0.11 eV, indirect, from Γ to X. The least direct gap is 0.70 eV, at Γ."]}, "run_times": {"this_calculation": ["The learned potential PET-MAD, first guess at the structure, which DFT may not use (4 atoms): 12 s on 4 vCPUs (Intel Xeon).", "VASP, r²SCAN single point, 3 runs (4 atoms): from 31 s (5×5×5 k-mesh, spin-polarised, light settings) to 38 s (8×8×8 k-mesh) on 4 vCPUs (AMD EPYC), summing to 1.7 min.", "The learned potential PET-OMat, finite-difference Hessian to precondition DFT's relaxation (4 atoms): 7 s on 4 vCPUs (AMD EPYC).", "VASP, r²SCAN relaxation (4 atoms, 6×6×6 k-mesh, 2 steps): 54 s on 4 vCPUs (AMD EPYC).", "VASP, r²SCAN single point with band energies (4 atoms, 7×7×7 k-mesh, bands at 114 k-points): 1.8 min on 4 vCPUs (AMD EPYC).", "Together these used 19 vCPU-minutes."]}}